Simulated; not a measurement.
{"formula": "MgZn3Se4", "space_group": "P-43m", "property": "a dopant's or impurity's charge states, levels and formation energy", "of": {"defect": "Ga on Zn's site"}, "series": ["Guests on Zn's site in MgZn3Se4 (P-43m)", "Ga on Zn's site in different crystals"], "results": {"r²SCAN": {"method": {"name": "r²SCAN supercell at one k-point, searched from several starting structures in PBEsol, corrected for its size, and set against HSE06's band edges, with the energies of the states that are stable or nearly so from a larger supercell of 96 atoms", "program": "VASP 6.6.1 for the supercells and the alignment of the band edges, and our DFT code for the host's permittivities, gap in HSE06 and competing phases, with our own scripts for the search, the relaxations and the size correction", "known_error": "As it's run here, 16 levels of single donors were 0.12 eV from measured ones on average, or 39% of their mean depth. It gave no value for 4 more, which may be the harder ones. The tests of the method as it's run here weren't blind: the calculation, and our rules for which values count, were refined after results on those cases had been seen, though nothing was fitted to them. With earlier builds and no larger supercell, a blind test missed our pass mark on 20 donors, whose depths were 0.15 eV from measured ones on average (75% of the mean depth). Formation energies were checked only for 8 interstitial 3d metals in Si, and were 0.43 eV (16%) from measured ones on average, and mostly too low.", "formation_energies": "They are VASP's, all shifted by under 0.01 eV, which is our DFT code's difference from it on single points at a charge of +1, each with its own elements. That is because VASP's PAW files here are lighter."}, "values": {"host_band_gap_in_HSE06_eV": 2.64, "stable_charges": [1, 0], "further_charges_may_be_stable": true, "transition_levels": [{"charges": "+1/0", "above_valence_band_eV": null, "below_conduction_band_eV": null}], "formation_energy_with_fermi_level_at_valence_band_top_eV": {"+1": -1.32, "0": null, "-1": 3.85}, "formation_energy_with_fermi_level_in_mid_gap_eV": -0.01, "growth_for_these_energies": {"favours_the_defect": "most", "chemical_potentials_from_elements_at_0_K_eV": {"Ga": 0.0, "Zn": -0.32}, "in_equilibrium_with": ["the phases into which the crystal would decompose, in its place", "solid GaSe from the Materials Project", "solid ZnSe from the Materials Project"]}, "unpaired_electrons": {"+1": 0, "0": 1}}, "bader_charges": {"method": "Bader's partition of r²SCAN's density in our DFT code, on VASP's structures and spins, in units of e. They are usually much smaller than formal charges.", "by_the_cell's_charge": {"+1": {"guest": 1.13, "atom_that_it_replaces": 0.84, "nearest_neighbours": [{"element": "Se", "count": 4, "mean_charge": -0.99, "in_the_perfect_crystal": -1.04}]}}}, "second_code": {"method": "Our DFT code repeated the stable states in r²SCAN as single points on VASP's structures and spins, with its own PAW files and its own energies of the elements. It then searched each for a lower electronic state, with the spin free and the atoms held. The structures, the band edges, any change in a larger supercell and any hydrogen-like estimate are taken from the first calculation, so those aren't checked. For a localised carrier only the closed shell at its structure was repeated, since its energy is taken from that.", "formation_energy_from_the_elements_in_mid_gap": {"VASP_eV": 0.32, "dft_eV": 0.31, "difference_as_percent": -1.3}, "search_by_charge": {"+1": "It found no state more than 0.05 eV lower."}}}, "HSE06": {"method": {"name": "HSE06 supercell at one k-point, with the atoms relaxed from where r²SCAN left them after a search in PBEsol, and corrected for its size, with r²SCAN's changes of energy in a larger supercell of 96 atoms", "program": "Our DFT code, after the semilocal runs in VASP 6.6.1, with our own scripts for the search, the relaxations and the size correction", "known_error": "As it's run here, 19 levels of single donors were 0.10 eV from measured ones on average, or 32% of their mean depth. It gave no value for 1 more, which may be the harder ones. The tests of the method as it's run here weren't blind: the calculation, and our rules for which values count, were refined after results on those cases had been seen, though nothing was fitted to them. With an earlier build of VASP, no larger supercell and the atoms held, a blind test missed our pass mark on 20 donors, whose depths were 0.13 eV from measured ones on average (59% of the mean depth)."}, "values": {"host_band_gap_eV": 2.64, "stable_charges": [1, 0], "further_charges_may_be_stable": true, "transition_levels": [{"charges": "+1/0", "rests_on": "a hydrogen-like model with r²SCAN's band mass", "above_valence_band_eV": 2.61, "below_conduction_band_eV": 0.03, "kind": "shallow donor"}]}}, "DD-RSH-CAM": {"method": {"name": "DD-RSH-CAM supercell at one k-point, with the atoms relaxed from where r²SCAN left them after a search in PBEsol, and corrected for its size, with r²SCAN's changes of energy in a larger supercell of 96 atoms", "program": "Our DFT code, after the semilocal runs in VASP 6.6.1, with our own scripts for the search, the relaxations and the size correction", "known_error": "As it's run here, 20 levels of single donors were 0.15 eV from measured ones on average, or 50% of their mean depth, and mostly too deep. The tests of the method as it's run here weren't blind: the calculation, and our rules for which values count, were refined after results on those cases had been seen, though nothing was fitted to them. With an earlier build of VASP, no larger supercell and the atoms held, a blind test missed our pass mark on 17 donors, whose depths were 0.19 eV from measured ones on average (79% of the mean depth)."}, "values": {"host_band_gap_eV": 3.37, "stable_charges": [1, -1], "further_charges_may_be_stable": true, "transition_levels": [{"charges": "+1/-1", "above_valence_band_eV": 3.15, "below_conduction_band_eV": 0.22}]}}}, "agreement": "The functionals r²SCAN, HSE06 and DD-RSH-CAM agree that this defect can turn positive (a donor level), but not on whether it can also turn negative (an acceptor level): in r²SCAN and HSE06 it is stable at a charge of +1 and 0; in DD-RSH-CAM at +1 and −1. A level counts here however deep it is, and needn't dope the crystal. Further charges may be stable in each. No level has a value in two of them. Levels that aren't settled in r²SCAN are left out of this comparison, and may differ more. These results aren't independent: the hybrids start from r²SCAN's structures and spins, or from each other's, and try no other charge, and r²SCAN takes HSE06's band edges.", "formation_energy_from_the_elements_in_mid_gap": {"about": "The guest comes from its element at 0 K, and any atom that it replaces returns to its own, so no compound limits their chemical potentials. The Fermi level is in the middle of HSE06's gap, and each method has its own lowest charge there. The elements have r²SCAN's structures and magnetic orders in each method, but for weak moments and moves worth under 0.05 eV, and any change that r²SCAN found in a larger supercell is added in each. Unless it's noted otherwise, the r²SCAN and rev-vdW-DF2 values are VASP's, shifted by our DFT code's difference from it on single points in r²SCAN. The HSE06 value comes from the same code and supercells as its levels, with no dispersion forces. The rev-vdW-DF2 value comes from single points in VASP on r²SCAN's structures and spins, at each charge within 0.5 eV of the lowest in r²SCAN. HSE06's and rev-vdW-DF2's formation energies haven't been checked against measurements.", "r²SCAN": {"program": "VASP, shifted towards our DFT code", "charge": 1, "energy_eV": 0.31}, "HSE06": {"program": "our DFT code", "charge": 1, "energy_eV": 0.3, "by_charge_with_fermi_level_at_valence_band_top_eV": {"+1": -1.01}}, "rev-vdW-DF2": {"program": "VASP, shifted towards our DFT code", "charge": 1, "energy_eV": 0.26}, "agreement": {"on_the_sign": "they agree", "spread_eV": 0.05, "spread_as_percent_of_the_mean_size": 17}}, "explaining_quantities": {"about": "These are for the first supercell, and the charges that came out stable, except those whose energy is only an estimate. Each functional relaxes from the last one's structure, and stops once it's predicted to gain under 8 meV more (16 in r²SCAN, after its first step), so distances may be a few hundredths of an Å off its own minimum, or still the last one's. One k-point can split bonds that should be equal, by as much as 6% for a soft centre in a narrow gap, and so a splitting of that size doesn't show a real distortion. A guest's move off its site may be false too. Orbitals are Kohn–Sham ones at the supercell's one k-point, which misses the band edges, and count from that functional's own valence-band top with no correction for the cell's charge, so they aren't transition levels. The nearest atoms needn't all be bonded.", "host_band_edges_on_r²SCAN's_structure_with_the_mean_potentials_aligned": {"r²SCAN": {"valence_band_top_eV": 0.0, "conduction_band_bottom_eV": 2.12}, "HSE06": {"valence_band_top_eV": -0.35, "conduction_band_bottom_eV": 2.29}}, "host_static_permittivity_in_r²SCAN_principal_values": [8.8, 8.8, 8.8], "r²SCAN": {"moments_and_shares": "within VASP's atomic spheres", "nearest_atoms_of_the_replaced_atom_Å": {"Se": [2.46, 2.46, 2.47, 2.47]}, "by_charge": {"+1": {"nearest_atoms_Å": {"Se": [2.43, 2.43, 2.43, 2.43]}, "guest_off_its_site_Å": 0.02, "largest_move_of_a_host_atom_Å": 0.07, "the_cell's_moment_μB": 0, "highest_filled_orbital": {"eV": -0.49, "percent_on_the_guest": 0}, "lowest_empty_orbital": {"eV": 2.82, "percent_on_the_guest": 36}}, "0": {"is_settled": false, "nearest_atoms_Å": {"Se": [2.61, 2.61, 2.62, 2.62]}, "guest_off_its_site_Å": 0.02, "largest_move_of_a_host_atom_Å": 0.17, "percent_of_the_trapped_carrier_on_the_guest": 36}}}, "HSE06": {"moments_and_shares": "Hirshfeld's and Voronoi's, in our DFT code", "nearest_atoms_of_the_replaced_atom_Å": {"Se": [2.46, 2.46, 2.47, 2.47]}, "by_charge": {"+1": {"nearest_atoms_Å": {"Se": [2.43, 2.43, 2.43, 2.43]}, "guest_off_its_site_Å": 0.01, "largest_move_of_a_host_atom_Å": 0.06, "the_cell's_moment_μB": 0, "highest_filled_orbital": {"eV": -0.52, "percent_on_the_guest": 0}, "lowest_empty_orbital": {"eV": 3.45, "percent_on_the_guest": 24}}}}, "DD-RSH-CAM": {"moments_and_shares": "Hirshfeld's and Voronoi's, in our DFT code", "nearest_atoms_of_the_replaced_atom_Å": {"Se": [2.47, 2.47, 2.47, 2.47]}, "by_charge": {"+1": {"nearest_atoms_Å": {"Se": [2.42, 2.42, 2.42, 2.42]}, "guest_off_its_site_Å": 0.0, "largest_move_of_a_host_atom_Å": 0.05, "the_cell's_moment_μB": 0, "highest_filled_orbital": {"eV": -0.51, "percent_on_the_guest": 0}, "lowest_empty_orbital": {"eV": 4.2, "percent_on_the_guest": 24}}, "-1": {"nearest_atoms_Å": {"Se": [2.59, 2.6, 2.69], "Mg": [2.86], "Zn": [2.96, 3.02]}, "guest_off_its_site_Å": 1.57, "largest_move_of_a_host_atom_Å": 0.24, "the_cell's_moment_μB": 0, "highest_filled_orbital": {"eV": 1.74, "percent_on_the_guest": 32}, "lowest_empty_orbital": {"eV": 4.9, "percent_on_the_guest": 6}}}}}, "structure": {"host": {"relaxed_in": "r²SCAN", "relaxed_by": "our DFT code", "cell": {"a": 5.738}, "sites": [["Mg", "1a", 0, 0, 0], ["Zn", "3c", 0, 0.5, 0.5], ["Se", "4e", 0.2562, 0.2562, 0.2562]], "starting_structure": "an ordered model of a disordered alloy, made by putting other elements into a structure from the Materials Project or the Crystallography Open Database and relaxing it with the learned potential PET-OMat"}, "defect_in_r²SCAN": {"supercell_vectors_Å": [[-5.738, -5.738, 5.738], [-5.738, 5.738, 5.738], [-5.738, 0.0, -11.475]], "the_16_nearest_atoms_from_the_guest_by_charge_Å": {"+1": [["Se", 1.45, 1.38, 1.38], ["Se", -1.45, 1.37, -1.38], ["Se", 1.45, -1.38, -1.38], ["Se", -1.45, -1.38, 1.38], ["Mg", 0.02, 2.87, -2.89], ["Mg", -0.03, -2.88, -2.88], ["Mg", -0.03, 2.87, 2.89], ["Zn", -2.88, 0.04, 2.89], ["Mg", 0.02, -2.88, 2.89], ["Zn", 2.88, 0.05, -2.89], ["Zn", 2.88, -2.89, 0.05], ["Zn", -2.89, 2.88, 0.03], ["Zn", 2.88, -0.04, 2.9], ["Zn", -2.88, -2.89, -0.05], ["Zn", 2.89, 2.88, -0.03], ["Zn", -2.89, -0.04, -2.9]], "0, not settled": [["Se", 1.55, -1.5, -1.47], ["Se", -1.56, -1.5, 1.46], ["Se", -1.57, 1.47, -1.49], ["Se", 1.58, 1.48, 1.48], ["Mg", 0.01, 2.89, 2.88], ["Zn", -2.9, 0.0, 2.87], ["Mg", 0.01, -2.9, 2.88], ["Mg", -0.01, 2.89, -2.89], ["Mg", -0.01, -2.9, -2.89], ["Zn", 2.9, -0.01, -2.89], ["Zn", -2.91, 2.89, 0.0], ["Zn", 2.92, -0.02, 2.89], ["Zn", 2.92, 2.89, -0.01], ["Zn", 2.9, -2.92, 0.0], ["Zn", -2.92, 0.0, -2.92], ["Zn", -2.91, -2.93, -0.01]]}}}, "notes": {"on all the methods": ["Charges from +1 to −1 were calculated, in a supercell of 48 atoms whose images lie 9.9 Å apart. There, at one mean-value k-point, away from Γ, VASP relaxed 31 defect structures with PBEsol, and then, with r²SCAN, the best at each charge that the defect held. A relaxation stops, often at its first step in the second functional, once it is predicted to gain under 4 meV more in the first or 8 meV in the second (16 after its first step), and that gain is counted. One that runs out of steps may have up to 50 meV left. The size correction (after Kumagai and Oba) uses a static permittivity of 8.8. Of the structures in PBEsol, 20 began from random distortions, at charges of +1, 0 and −1. Where PBEsol left other forms near the best there, the lowest few were relaxed in r²SCAN too. Last, two in PBEsol began from the best structure of a nearby charge. That stage found no clearly lower state that is counted.", "Only the nearest neighbours are listed, so longer bonds may be left out.", "Every value leaves out spin–orbit coupling, which in r²SCAN narrows the host's gap by 0.12 eV (6%).", "The host was relaxed with its symmetry kept. On a coarser k-mesh that both codes took, VASP's gap with the supercell's PAW files differs from our DFT code's in HSE06 by −0.017 eV (−0.7%), and in DD-RSH-CAM by −0.040 eV (−1.2%).", "DD-RSH-CAM's share of exact exchange comes from the electronic permittivity in r²SCAN, and wasn't made self-consistent. Fitted to the screening in the random-phase approximation on r²SCAN's bands, its inverse range is 1.21 Å⁻¹.", "The search can still miss a lower structure. In 91 settled defects of a random sample, twelve further random starting structures at each charge that they held lowered the least energy at some Fermi level by over 0.1 eV in 11, in r²SCAN's first supercell. The median of those falls was 0.4 eV (17% of the gap), and the largest 1.9 eV. Counting unstable charges too, 27 of 424 states fell by over 0.1 eV. This record's values include no such further random structures.", "To scale any error here, 0.1 eV is 3.8% of this crystal's gap in HSE06. The tests and other runs of ours that the methods' notes cite mostly used earlier builds of the programs."], "on r²SCAN": ["Aligned by the mean electrostatic potential, HSE06's valence-band top lies 0.35 eV below r²SCAN's, and its conduction-band bottom 0.17 eV above r²SCAN's, whose gap is 2.12 eV with the supercell's settings. Unless it is said below, a deep level stays put while those edges move, so its depth changes by that edge's shift.", "With r²SCAN, VASP also relaxed the states that are stable or nearly so in a larger supercell, of 96 atoms whose images lie 14.1 Å apart, and corrected them likewise. That changed their energies by 0.00 eV at +1, −0.05 eV at 0, −0.06 eV at 0 with the electron trapped and −0.09 eV at −1. The results include those changes, while the structures and the relaxation that follows a capture are the first cell's. Any other charge takes the change of the nearest one that was repeated without a trapped carrier. Counting from the valence-band top, the first cell alone gave (+1/0) at 2.40 eV. Not all of that is settled.", "It isn't known whether the defect can turn negative.", "At a charge of +1, it has 4 Se at 2.43 Å, where Zn had 4 Se at 2.46 Å. At a charge of 0 the defect has the localised electron. 36% of its orbital is on one Ga, with 49% in all on four Se nearby. The Ga's 4 bonds to Se, of 2.43 Å, lengthen by 0.19 Å.", "At a charge of −1 it or the atoms near it can rearrange, but the best such structure that was found misses being stable by 0.19 eV where it comes nearest: it has 3 Se at 2.61 to 2.73 Å, 1 Mg at 2.85 Å and 2 Zn at 2.93 to 3.01 Å, where Zn had 4 Se at 2.46 Å (of which 1 Se is now 3.89 Å away), and lies 1.6 Å off the site.", "These energies put the crystal 14 meV per atom above its competing phases of other formulas, which is within the functional's error, so it is taken as level with them, which narrows the chemical potentials' range or fixes them.", "The following capture's numbers are only for information, and aren't settled, since the energy of one of its two charges isn't. At a charge of 0 the defect can capture a hole from the valence-band top, which frees 2.34 eV. The atoms then move, by 3.8 amu^½ Å in mass-weighted distance, and give 0.66 eV to phonons, so the emission peaks at 1.68 eV. Of that relaxation, 0.10 eV is the correction for the cell's size, mostly for the ions' polarisation beyond it. The motion and its forces are only those within the cell. By the forces that set off that motion, the phonons' mean energy is 21 meV, and so the Huang–Rhys factor is 32. That makes the band 0.28 eV wide at half its height in the cold, and 0.45 eV at 300 K. The two states' parabolas cross 1.1 eV up, which is the classical barrier to capture without light. Any error in HSE06's gap passes into these energies.", "At a charge of 0 the electron is loosely trapped. In our tests such ones came out up to 1.1 eV deeper than in HSE06, so that charge's energy and levels aren't settled.", "These numbers aren't settled, and are only for information. With the Fermi level at the valence-band top, the formation energy came out at 1.02 eV at a charge of 0. A localised carrier's energy is from an orbital of the distorted cell without it, and moves with its band edge from r²SCAN to HSE06. Counted from the valence-band top, the runs put the level (+1/0) at 2.34 eV.", "With the Fermi level less than 1.32 eV above the valence-band top its energy is below zero, so it would form until it had pushed the Fermi level back.", "HSE06 often makes so wide a gap too narrow, by a few tenths of an eV or, in the widest, by over 2 eV, so levels may lie further from one edge or both than is given, and one just inside the true gap may be missed. The edges' error also passes into the formation energies of charged states, and of those with a shallow or localised carrier.", "The chemical potentials rest on energies at 0 K in r²SCAN, by our DFT code, of the elements, the host and any competing phases, each relaxed within its symmetry and searched for lower magnetic states in small cells. Those phases were picked from lists of known and predicted crystals by earlier calculations and learned potentials' estimates, so one may have been missed. Unmeasured cells that seem to be only the host with a little of the guest weren't counted.", "The formation energy depends only on the difference between the two chemical potentials, and other pairs may give the same."], "on HSE06": ["Our DFT code then relaxed the perfect cell and four of the defect's structures in HSE06, on the same lattice. The perfect cell's atoms hardly moved. The valence-band top and the gap of 2.64 eV are HSE06's by our DFT code for the crystal's own cell, whose atoms were relaxed likewise, but on a k-mesh and with its symmetry kept. That hardly changed the gap.", "At each structure's end our DFT code searched for a lower electronic state, with the net spin free. The atoms were held in that search, so it can miss a state that is lower only once they have moved. For the states that count it found none more than 0.03 eV lower.", "With r²SCAN, VASP also relaxed the states that are stable or nearly so in a larger supercell, of 96 atoms whose images lie 14.1 Å apart, and corrected them likewise. That changed their energies by 0.00 eV at +1, −0.06 eV at 0 and −0.09 eV at −1. HSE06 wasn't run in that cell, and its energies at those charges are given the same changes. Any other charge takes the change of the nearest one that was repeated without a trapped carrier. Where its own electron is spread and not trapped, that state takes the change of the one without it.", "As the Fermi level rises through the gap, the defect's charge goes from +1 to 0. (+1/0) is shallow: no deeper state of its electron was found, and a hydrogen-like model with a calculated band mass of 0.16 free-electron masses binds it by roughly 0.028 eV. No negative state was found to be stable in the gap (but no starting structure put a second electron into the first one's distortion).", "Counting from the valence-band top, the study from r²SCAN's energies, in the same gap, has (+1/0) at 2.34 eV. That study's energy at a charge of 0 isn't plain r²SCAN's, whose self-interaction tends to spread a carrier. The trapped electron's energy is taken from its orbital, as calculated in the same structure without that carrier. Not all of that study's levels are settled.", "At a charge of +1, it has 4 Se at 2.43 Å, where Zn had 4 Se at 2.46 Å.", "At a charge of −1 it can rearrange, but the best such structure that was found misses being stable by 0.08 eV where it comes nearest: it has 3 Se at 2.60 to 2.72 Å, 1 Mg at 2.85 Å and 2 Zn at 2.95 to 3.02 Å, where Zn had 4 Se at 2.46 Å (of which 1 Se is now 3.86 Å away), and lies 1.6 Å off the site.", "The defect's own relaxation in HSE06 gained 0.01 eV at +1, 0.00 eV at 0 and 0.01 eV at −1.", "A shallow level's depth isn't the hybrid's own, since the model takes the mass and permittivity that the study in r²SCAN used. HSE06 often makes so wide a gap too narrow, by a few tenths of an eV or, in the widest, by over 2 eV, so levels may lie further from one edge or both than is given, and one just inside the true gap may be missed."], "on DD-RSH-CAM": ["Our DFT code then relaxed the perfect cell and four of the defect's structures in DD-RSH-CAM, on the same lattice. The perfect cell's atoms moved by up to 0.02 Å, which gained 0.03 eV, and the defect's structures were given the same moves beforehand. The valence-band top and the gap of 3.37 eV are DD-RSH-CAM's by our DFT code for the crystal's own cell, whose atoms were relaxed likewise, but on a k-mesh and with its symmetry kept. That widened the gap by 0.01 eV. DD-RSH-CAM's share of exact exchange falls from 100% at short range to 17% at long range, which is the inverse of the crystal's electronic permittivity, and is half way between at 0.4 Å.", "At each structure's end our DFT code searched for a lower electronic state, with the net spin free. The atoms were held in that search, so it can miss a state that is lower only once they have moved. For the states that count it found none more than 0.03 eV lower.", "With r²SCAN, VASP also relaxed the states that are stable or nearly so in a larger supercell, of 96 atoms whose images lie 14.1 Å apart, and corrected them likewise. That changed their energies by 0.00 eV at +1, −0.06 eV at 0 and −0.09 eV at −1. DD-RSH-CAM wasn't run in that cell, and its energies at those charges are given the same changes. Any other charge takes the change of the nearest one that was repeated without a trapped carrier. Where its own electron is spread and not trapped, that state takes the change of the one without it.", "As the Fermi level rises through the gap, the defect's charge goes from +1 to −1. (+1/−1) lies 3.15 eV above the valence-band top and 0.22 eV below the conduction-band bottom. It takes more than one electron at once, but there the charge 0 lies 0.09 eV higher, so near that a negative U isn't shown.", "Counting from the valence-band top, the study from r²SCAN's energies, in HSE06's gap of 2.6 eV, has (+1/0) at 2.34 eV. That puts (+1/0) 0.30 eV below HSE06's conduction-band bottom. That study's energy at a charge of 0 isn't plain r²SCAN's, whose self-interaction tends to spread a carrier. The trapped electron's energy is taken from its orbital, as calculated in the same structure without that carrier. Not all of that study's levels are settled.", "At a charge of +1, it has 4 Se at 2.42 Å, where Zn had 4 Se at 2.47 Å. At a charge of −1, it has 3 Se at 2.59 to 2.69 Å, 1 Mg at 2.86 Å and 2 Zn at 2.96 to 3.02 Å, where Zn had 4 Se at 2.47 Å (of which 1 Se is now 3.81 Å away), and lies 1.6 Å off the site.", "The defect's own relaxation in DD-RSH-CAM gained 0.01 eV at +1, 0.01 eV at 0 and 0.02 eV at −1.", "The following capture's numbers are only for information, and aren't settled, since one of its two states isn't counted as stable. At a charge of −1 the defect can capture a hole from the valence-band top, which frees 3.06 eV. The atoms then rearrange, by 13.6 amu^½ Å in mass-weighted distance, and give 1.03 eV to phonons, so the emission peaks at 2.03 eV. Of that relaxation, 0.11 eV is the correction for the cell's size, mostly for the ions' polarisation beyond it. The motion and its forces are only those within the cell. An atom moves by 1.5 Å or more, even to the nearest copy of the final structure. By the forces that set off that motion, the phonons' mean energy is 17 meV, and so the Huang–Rhys factor is 59. That makes the band 0.32 eV wide at half its height in the cold, and 0.55 eV at 300 K. The two states' parabolas cross 1.0 eV up, which is the classical barrier to capture without light. Any error in DD-RSH-CAM's gap passes into these energies. This capture is at the level (0/−1), 3.06 eV above the valence-band top and 0.31 eV below the conduction-band bottom. That isn't among the levels above, since the state at a charge of 0 misses being stable by 0.09 eV where it comes nearest. In that state, with one unpaired electron and 78% of the atoms' spin on one Ga and four Se, it has 4 Se at 2.58 Å, where Zn had 4 Se at 2.47 Å.", "No starting structure put a second electron into the first one's distortion, so a state with two may lie lower than any here, which would deepen its level or add one."]}, "run_times": ["HSE06 single point, with a search for lower states, in our DFT code (48 atoms): 113 s on 8 vCPUs (AMD EPYC).", "HSE06 relaxation, with a search for lower states, in our DFT code, 5 runs (48 atoms): 54 to 441 s each on 8 vCPUs (AMD EPYC, Intel Xeon).", "HSE06 band edges of the host in our DFT code (8 atoms): 8 s on 16 vCPUs (AMD EPYC).", "HSE06 relaxation of the host's own cell in our DFT code (8 atoms): 14 s on 8 vCPUs (AMD EPYC).", "HSE06 band edges of the host in our DFT code (8 atoms): 13 s on 8 vCPUs (AMD EPYC).", "DD-RSH-CAM single point, with a search for lower states, in our DFT code, 2 runs (48 atoms): 151 to 208 s each on 8 vCPUs (AMD EPYC, Intel Xeon).", "DD-RSH-CAM relaxation, with a search for lower states, in our DFT code, 5 runs (48 atoms): 108 to 1,014 s each on 8 vCPUs (AMD EPYC, Intel Xeon).", "DD-RSH-CAM band edges of the host in our DFT code (8 atoms): 13 s on 16 vCPUs (AMD EPYC).", "DD-RSH-CAM relaxation of the host's own cell in our DFT code (8 atoms): 32 s on 8 vCPUs (Intel Xeon).", "DD-RSH-CAM band edges of the host in our DFT code (8 atoms): 18 s on 8 vCPUs (Intel Xeon).", "HSE06 single point of a reference in our DFT code, 2 runs (2 to 4 atoms): 15 to 23 s each on 8 vCPUs (AMD EPYC).", "r²SCAN single point, with a search for lower states, in our DFT code, 3 runs (48 atoms): 40 to 106 s each on 8 vCPUs (AMD EPYC, Intel Xeon).", "r²SCAN single point of a reference in our DFT code, 2 runs (2 to 4 atoms): 4 s each on 8 vCPUs (AMD EPYC)."]}